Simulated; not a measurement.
{"formula": "Tl4MnPu3O12", "space_group": "Im-3m", "property": "electric field gradients and quadrupole couplings", "method": {"name": "r²SCAN+U (U = 1.7 eV on Mn and 1 eV on Pu)", "program": "dft", "known_error": "In our tests on 74 crystals, none a known magnet or with a U, 83 quadrupole couplings lay typically 10% from the measured ones, but small ones can be far off, and in four salts with nearly degenerate d orbitals Fe's Mössbauer splittings were mostly 1.6 to 3 times too large."}, "notes": ["The gradients are for atoms at rest. Vzz is the tensor's principal value of largest size. A coupling is the size of eQVzz/h, for the isotope's tabulated quadrupole moment Q (Stone, IAEA, INDC(NDS)-0833, 2021). A site's number counts its element's sites in the structure's order.", "Spin–orbit coupling is left out, which can move the gradients at and beside Tl and Pu. In our tests it moved some heavy elements' by next to nothing, and Bi's in Bi₂Se₃ by over half.", "We haven't compared a gradient at Tl with measurement, so the known error doesn't cover it.", "The remaining notes are on the crystal's structure and ground state.", "In our tests on oxides, the gap in r²SCAN with a U missed measured ones by 0.5 eV on average, and was about as often too wide as too narrow.", "r²SCAN+U can choose the wrong magnetic order, or give one to a crystal that really has none."], "caution": "The crystal's structure or ground state is in some doubt; see the notes after the results.", "values": {"sites": {"Tl": {"Vzz_1e21_V_per_m2": 2.48, "asymmetry": 0.13}, "Mn": {"Vzz_1e21_V_per_m2": -0.094, "asymmetry": 0.0, "isotope": "55Mn", "quadrupole_coupling_size_MHz": 0.75, "highest_NQR_line_MHz": 0.225}, "Pu": {"Vzz_1e21_V_per_m2": null}, "O1": {"Vzz_1e21_V_per_m2": 4.23, "asymmetry": 0.45, "Vzz_axis": "along ⟨100⟩ (towards a neighbouring Pu)", "isotope": "17O", "quadrupole_coupling_size_MHz": 2.62, "highest_NQR_line_MHz": 0.757}, "O2": {"Vzz_1e21_V_per_m2": 5.66, "asymmetry": 0.28, "Vzz_axis": "along ⟨100⟩ (towards a neighbouring Pu)", "isotope": "17O", "quadrupole_coupling_size_MHz": 3.5, "highest_NQR_line_MHz": 1.04}}}, "structure": {"cell": {"a": 8.505}, "sites": [["Tl", "8c", 0.25, 0.25, 0.25], ["Mn", "2a", 0, 0, 0], ["Pu", "6b", 0, 0.5, 0.5], ["O", "12d", 0.25, 0, 0.5], ["O", "12e", 0.2683, 0, 0]], "relaxed_in": "r²SCAN+U (U = 1.7 eV on Mn and 1 eV on Pu)", "starting_structure": "a calculated one from the Alexandria database"}, "ground_state": {"method": "r²SCAN+U", "program": "dft", "energy_above_hull_meV_per_atom": 225, "magnetic_order": "ferromagnetic"}, "notes_on_the_results": {"notes": ["In 10²¹ V/m², Vzz comes out as +27.3 (asymmetry 0.52) at Pu. That isn't given as a value, since the f shell may be partly filled, and this calculation can't be relied on for which of its orbitals are filled.", "By Löwdin's projections, O1's p orbital along the axis of Vzz holds 1.48 electrons, and the two across it 1.62 each on average; O2's p orbital along the axis of Vzz holds 1.50 electrons, and the two across it 1.61 each on average. These counts move charge from anions to cations, so they compare only between sites with like neighbours, and to about 0.03 electron. In our tests an imbalance of under 0.2 electron followed the gradient poorly.", "The gradients are those of the magnetic state, whose order, uneven filling of the orbitals or slight distortion can give a site a gradient or an asymmetry that the structure's symmetry forbids. Where it makes a site's atoms differ, the largest is given. Vzz runs from +1.88 to +2.48 at Tl. An NQR line leaves out the hyperfine field of that order, which would split it.", "The remaining notes are on the crystal's structure and ground state.", "The ground state's moments on plutonium are the spins alone, without the orbital moments that spin–orbit coupling brings. The real moments on plutonium, and their order, may be quite different, or they may vanish.", "The gap depends on the magnetic order: on the k-points of the final runs in r²SCAN+U, an order with opposed spins at +11.2 meV per Mn or Pu atom has a gap about 0.3 eV wider than the given order's.", "An order of the f orbitals shifts atoms by up to 0.06 Å, which is averaged out in the structure that is given.", "The electrons with a U may settle in several states, and this is the lowest that a search found in this cell."]}, "run_times": {"this_property": ["r²SCAN+U single point with electric field gradients (20 atoms, 256 k-points, spin-polarised): 42 s on 16 vCPUs (AMD EPYC).", "r²SCAN+U single point (20 atoms, 256 k-points, spin-polarised): 1.7 min on 16 vCPUs (Intel Xeon).", "Together these used 38 vCPU-minutes."]}}